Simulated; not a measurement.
{"formula": "Nb2CSb2", "space_group": "R-3m", "property": "relaxed structure and formation energy", "method": {"name": "r²SCAN+rVV10", "program": "dft", "known_error": "On layered crystals in our tests, it missed measured formation enthalpies by 0.08 eV per atom and volumes by 1.9% on average. Its competing phases and elements may have used any of our builds. Put on one zero, their energies agreed within 0.13 meV per atom in nine of ten, but about one magnetic run in fifty ended in another state."}, "notes": ["The values with spin–orbit coupling rest on a further run, with no atom moved. All the others leave it out.", "The hull is built from a list of measured and predicted phases of these elements, in the same method. Most of those were relaxed by a learned potential and then loosely by DFT, which in a few left the potential's cell as it was.", "In our tests the cohesive energies of 22 transition metals missed by 0.4 eV per atom on average, and a compound carries its elements' errors in proportion.", "The states at the Fermi level are averaged over about 0.1 eV.", "Our list of phases has no other structure of this formula, so none was compared."], "caution": "Some of these results are doubtful; see the notes after them.", "structure": {"cell": {"a": 3.248, "c": 32.542}, "sites": [["Nb", "6c", 0, 0, 0.3687], ["C", "3a", 0, 0, 0], ["Sb", "6c", 0, 0, 0.2265]], "relaxed_in": "r²SCAN+rVV10", "before_relaxation": {"source": "a calculated one, made by putting other elements into a structure from the Materials Project or the Crystallography Open Database and relaxing it with the learned potential PET-OMat", "space_group": "R-3m", "cell": {"a": 3.271, "c": 32.249}, "sites": [["Nb", "6c", 0, 0, 0.3696], ["C", "3a", 0, 0, 0], ["Sb", "6c", 0, 0, 0.2255]]}}, "values": {"formation_energy_eV_per_atom": -0.398, "energy_above_hull_meV_per_atom": 85, "cohesive_energy_eV_per_atom": 5.77, "band_gap_eV": 0.0, "states_at_fermi_level_per_eV_per_atom": 0.45, "unenhanced_sommerfeld_coefficient_mJ_per_K2_per_mol_of_atoms": 1.06, "density_g_per_cm3": 7.4, "volume_Å3_per_atom": 19.82, "magnetic_order": "none", "formation_energy_with_spin_orbit_eV_per_atom": -0.398, "band_gap_with_spin_orbit_eV": 0.0, "states_at_fermi_level_with_spin_orbit_per_eV_per_atom": 0.45, "dimensions_of_bonding": 2, "is_polar": false, "nearest_neighbours_Å": {"Nb–C": 2.2, "Nb–Sb": 2.99}, "neighbours": {"Nb": "3 C at 2.20 Å, 9 Nb (3 at 2.97 and 6 at 3.25 Å) and 3 Sb at 2.99 Å", "C": "6 Nb at 2.20 Å [CNb₆ octahedron, angles 85 to 95°]", "Sb": "3 Nb at 2.99 Å and 6 Sb at 3.25 Å"}, "lowest_mixture_of_other_formulas": [{"formula": "NbSb2", "space_group": "C2/m", "share_of_atoms": 0.48, "formation_energy_eV_per_atom": -0.344, "structure_is_from": "the Materials Project"}, {"formula": "Nb6C5", "space_group": "C2/m", "share_of_atoms": 0.44, "formation_energy_eV_per_atom": -0.723, "structure_is_from": "the Materials Project"}, {"formula": "Sb", "share_of_atoms": 0.08}], "energy_above_that_mixture_meV_per_atom": 85}, "notes_on_the_results": {"notes": ["DFT reaches this structure both by itself and after a learned potential has taken the relaxation's first steps. No distortion of lower symmetry was looked for, except any that an order of spins or orbitals brings, so the crystal may be unstable against one.", "In a separate calculation of its elastic constants at 0 K, a strain lowered the structure's energy, so it came out mechanically unstable. These values are for it undistorted.", "Through its 3 C, Nb shares edges with 3 Nb, and corners with 9 Nb (Nb–C–Nb 95 to 180°). That count leaves out Sb.", "The strongest bonds, judged by their lengths, form layers, and the shortest contact between those is Sb–Sb at 4.32 Å.", "The formation energy is relative to bcc Nb, graphite and rhombohedral Sb.", "No lower state came from starting with parallel or opposed spins."]}, "run_times": {"relaxation_and_ground_state": ["r²SCAN+rVV10 single point, 9 runs: from 5 s (5 atoms, 392 k-points, light settings) to 11 s (10 atoms, 196 k-points, spin-polarised, light settings) on 4 vCPUs (AMD EPYC), summing to 75 s.", "r²SCAN+rVV10 single point, 2 runs (10 atoms, 196 k-points, spin-polarised, light settings): 9 to 10 s each on 16 vCPUs (AMD EPYC).", "r²SCAN+rVV10 relaxation, 4 runs (5 atoms): from 9 s (128 k-points, 5 steps) to 17 s (432 k-points, 8 steps) on 4 vCPUs (AMD EPYC), summing to 47 s.", "r²SCAN+rVV10 relaxation (5 atoms, 1,024 k-points, 6 steps): 11 s on 16 vCPUs (AMD EPYC).", "r²SCAN+rVV10 single point with band energies (5 atoms, 432 k-points, bands at 208 k-points): 8 s on 4 vCPUs (AMD EPYC).", "r²SCAN+rVV10 single point with density of states (5 atoms, 196 k-points, 1,568-point k-mesh for the density of states): 11 s on 4 vCPUs (AMD EPYC).", "r²SCAN+rVV10+SOC single point with density of states (5 atoms, 196 k-points, 1,568-point k-mesh for the density of states): 10 s on 16 vCPUs (AMD EPYC).", "Together these used 20 vCPU-minutes."]}}